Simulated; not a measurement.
{"formula": "Sr2Rh3Ge2", "space_group": "Pmma", "property": "Bader charges", "method": {"name": "r²SCAN, with Bader's analysis of the density", "program": "our DFT code", "known_error": "In our tests on over 100 crystals, our DFT code's and VASP's mean charges of an element differed by 0.01 e in the median, and by about 0.3 e at most, in perchlorates, where our DFT code's match a calculation with all the electrons."}, "notes": ["Sites are numbered by element in the order of the structure's list, and are given only where an element's atoms differ by 0.05 e or more.", "A Bader charge is not an oxidation state: in a salt it's usually smaller, and in an alloy it also counts how the atoms share the space.", "Our own script averages the atoms' charges, and gives any maximum of the density on a bond between two like atoms of a non-metal or metalloid to those atoms.", "Electrons between the atoms, as in an electride, count as an atom's unless the density has a maximum there."], "values": {"mean_charges_e": {"Sr": 1.34, "Rh": -0.71, "Ge": -0.28}, "charges_of_unlike_sites_e": {"Sr1": 1.37, "Sr2": 1.32, "Rh1": -0.56, "Rh2": -0.78, "Ge1": -0.15, "Ge2": -0.41}, "mean_basin_volumes_Å3": {"Sr": 20.5, "Rh": 21.3, "Ge": 23.6}}, "structure": {"cell": {"a": 10.074, "b": 4.111, "c": 7.345}, "sites": [["Sr", "2a", 0, 0, 0], ["Sr", "2f", 0.25, 0.5, 0.3469], ["Rh", "2e", 0.25, 0, 0.6925], ["Rh", "4j", 0.0613, 0.5, 0.6691], ["Ge", "2c", 0, 0, 0.5], ["Ge", "2f", 0.25, 0.5, 0.8778]], "relaxed_in": "r²SCAN", "starting_structure": "a calculated one, made by putting other elements into a structure from the Materials Project or the Crystallography Open Database and relaxing it with the learned potential PET-OMat"}, "ground_state": {"method": "r²SCAN", "program": "our DFT code", "energy_above_hull_meV_per_atom": 70, "magnetic_order": "none"}, "run_times": {"this_property": ["Our DFT code, r²SCAN single point with Bader charges (14 atoms, 320 k-points): 10 s on 16 vCPUs (AMD EPYC)."]}}